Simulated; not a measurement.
{"formula": "Ba4BiAsO", "space_group": "Cmcm", "property": "band gap under pressure", "method": {"name": "r²SCAN+rVV10, from cells of slightly less and more volume with the shape and atoms relaxed, at 0 K", "program": "dft", "known_error": "In our tests of r²SCAN on nine mostly stiff crystals without moments, the gap's dE/d ln V was on average 1.0 eV from the measured one and its dE/dP 7 meV per GPa, though a soft crystal's error per GPa can be many times that."}, "notes": ["The remaining notes are on the crystal's structure and ground state.", "The ground state's two gaps alone don't show whether spin–orbit coupling has inverted the bands.", "Without spin–orbit coupling, the gap in r²SCAN+rVV10 of a compound of Pb, Bi or Po can be far wider than the real one, as it is in PbTe and Bi₂Te₃.", "With spin–orbit coupling a gap in r²SCAN+rVV10 is usually too narrow, unless the bands are inverted, so it needn't be nearer the real one than the gap without."], "caution": "Some of these results are doubtful; see the notes after them.", "structure": {"cell": {"a": 7.333, "b": 18.042, "c": 7.379}, "sites": [["Ba", "4c", 0, 0.0649, 0.25], ["Ba", "4c", 0, 0.4143, 0.25], ["Ba", "8d", 0.25, 0.25, 0], ["Bi", "4c", 0, 0.6089, 0.25], ["As", "4c", 0, 0.8825, 0.25], ["O", "4c", 0, 0.2635, 0.25]], "relaxed_in": "r²SCAN+rVV10", "starting_structure": "a calculated one from the Alexandria database"}, "values": {"gap_slope_with_pressure_meV_per_GPa": -39.8, "gap_slope_with_log_volume_eV": 1.54, "least_direct_gap_slope_with_log_volume_eV": 1.67, "hydrostatic_bulk_modulus_GPa": 38.7}, "ground_state": {"method": "r²SCAN+rVV10", "program": "dft", "energy_above_hull_meV_per_atom": 19, "band_gap_eV": 0.89, "band_gap_with_spin_orbit_eV": 0.54, "magnetic_order": "none"}, "notes_on_the_results": {"notes": ["With 2% less and more volume (steps of 0.02 in ln V), and the shape and atoms relaxed, the pressure changes by +0.81 and −0.74 GPa, which is a bulk modulus of 38.7 GPa. Each 1% of volume changes a by 0.29%, b by 0.39% and c by 0.32%.", "The r²SCAN+rVV10 gap changes by −34 meV when squeezed and by +27 meV when stretched, so dE/d ln V is 1.54 eV and dE/dP is −39.8 meV per GPa.", "The least direct gap changes by −34 meV when squeezed and by +32 meV when stretched, so its dE/d ln V is 1.67 eV and its dE/dP is −43.1 meV per GPa.", "Spin–orbit coupling may invert the bands, and these values, which leave it out, could then be far off.", "The remaining notes are on the crystal's structure and ground state.", "The crystal lies 19 meV per atom above another structure of this formula, one from OQMD in space group I4mm."]}, "run_times": {"this_property": ["r²SCAN+rVV10 relaxation in a fixed cell, 6 runs (14 atoms, 72 k-points): from 14 s (2 steps) to 23 s (4 steps) on 16 vCPUs (AMD EPYC), summing to 1.9 min.", "r²SCAN+rVV10 single point with band energies, 3 runs (14 atoms, 72 k-points, bands at 24 k-points): 12 s each on 16 vCPUs (AMD EPYC), summing to 36 s.", "Together these used 40 vCPU-minutes."]}}